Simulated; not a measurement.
{"formula": "Pt6AuGa", "space_group": "P4/mmm", "property": "plasma frequency and Fermi velocity", "method": {"name": "r²SCAN", "program": "The DFT code and BoltzTraP2 26.3.1", "known_error": "In our tests on 28 metals, its plasma frequencies missed the measured ones by 13% in the median and were mostly too high, most of all in the magnets Fe and FeSn, at 1.7 and 2.6 times the measured."}, "notes": ["BoltzTraP2 interpolated the bands from 1014 irreducible k-points. The sums over the Fermi surface are at 300 K, without spin–orbit coupling. The plasma frequency is Drude's, unscreened. All electrons are taken to have one mean free path λ, which isn't calculated. Correlations that make electrons heavier are left out."], "values": {"plasma_frequency_eV": 5.63, "rms_fermi_velocity_1e5_m_per_s": 4.32, "resistivity_times_mean_free_path_1e-16_ohm_m2": 7.28, "lowest_plasma_frequency_eV": 5.42, "highest_plasma_frequency_eV": 5.73, "resistivity_times_mean_free_path_along_best_axis_1e-16_ohm_m2": 7.14, "resistivity_times_mean_free_path_along_worst_axis_1e-16_ohm_m2": 7.57}, "structure": {"cell": {"a": 3.944, "c": 7.903}, "sites": [["Pt", "1a", 0, 0, 0], ["Pt", "1b", 0, 0, 0.5], ["Pt", "4i", 0, 0.5, 0.2603], ["Au", "1c", 0.5, 0.5, 0], ["Ga", "1d", 0.5, 0.5, 0.5]], "relaxed_in": "r²SCAN", "starting_structure": "a calculated one from the Alexandria database"}, "ground_state": {"method": "r²SCAN", "program": "dft", "energy_above_hull_meV_per_atom": 55, "magnetic_order": "none"}, "notes_on_the_results": {"notes": ["The plasma frequency is 5.73 eV in the ab plane and 5.42 along c, with a root mean square of 5.63. On their own k-mesh, these sums have 1.00 states per eV and atom at the Fermi level.", "The resistivity times λ is 7.14 × 10⁻¹⁶ Ω m² in the ab plane and 7.57 along c, with a harmonic mean of 7.28."]}, "run_times": {"this_property": ["r²SCAN single point with band energies, 2 runs (8 atoms, 384 k-points): 14 s (bands at 168 k-points) and 16 s (bands at 72 k-points) on 4 vCPUs (AMD EPYC).", "r²SCAN single point with band energies, 5 runs (8 atoms, 384 k-points): from 8 s to 18 s (both of those: bands at 320 k-points) on 16 vCPUs (AMD EPYC), summing to 60 s.", "BoltzTraP2, band interpolation and Boltzmann transport, 4 runs (8 atoms, 9 bands): from 6 s (72 irreducible k-points) to 13 s (1,014 irreducible k-points) on 4 vCPUs (AMD EPYC), summing to 35 s.", "Together these used 20 vCPU-minutes."]}}